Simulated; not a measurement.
{"material": "amorphous Si₈₃H₁₀N₇ at 2.344 g/cm³", "family": "covalent amorphous films", "design": {"base": "Si", "second": "H", "second_percent": 10, "third": "N", "third_percent": 7, "fourth": null, "fourth_percent": 0, "packing": 100}, "nominal_atomic_percent": {"H": 10.0, "N": 7.0, "Si": 83.0}, "method": "One cell of this glass, which learned potentials quenched from the melt and DFT then relaxed. One cell's values scatter about the glass's. Springs hindered gas molecules from forming while it was hot, and where there is Si they also hinder any O from bonding to C or H. The density is an input. So fast a quench leaves far more dangling bonds than a real film has, and the composition may really crystallise or unmix. VASP then calculated the cells in r²SCAN+rVV10 at one k-point, without spin. A cell counts as relaxed if no force is over 0.15 eV/Å. A learned potential proposes how the ions follow a strain or a field, and directions in which it slides are pinned. That can leave one cell's modulus a fifth too high. The moduli are Voigt's averages, an upper bound. Neighbours are counted within 0.4 Å of the sum of their covalent radii but not across four-membered rings, and their means are over the atoms other than hydrogen. The mean bond length averages each kind of bond's median, and leaves out bonds to hydrogen. The formation energy is from the elements' crystals and molecules, whose runs had their own cutoff and k-meshes, with no correction. The electrons' responses are plain r²SCAN's. The spectrum is of independent electrons on a finer mesh, with the empty bands raised by HSE06's shift. The index is at 633 nm, from ε∞ in a finite field, with that spectrum's dispersion. A defect's absorption can pull a cell's index below √ε∞.", "check_against_measurements": {"summary": "Against measurements on deposited films, at their measured densities, this method's mean error, and its root-mean-square error in a change, were: Young's modulus 15% high and 31% (9 cases, and 4 with no value); index 31% high and 76% (10 cases, and 7 with no value); dielectric constant κ 4% low and 23% (13 cases, and 1 with no value). Over amorphous materials of all sorts, they were 1% high and 2% for 50 bond lengths, and 1% high and 13% for 53 coordination numbers. The index did no better than predicting no change. No formation energy or thermal conductivity was compared.", "properties": {"Young's modulus": {"bar": "missed, with an error in a change of 31%, against a bar of 22% and 143% for predicting no change", "least_change_taken_as_resolved": "37%"}, "dielectric constant κ": {"bar": "missed, with an error in a change of 23%, against a bar of 15% and 40% for predicting no change", "least_change_taken_as_resolved": "27%"}, "mean bond length": {"bar": "missed, with an error in a change of 2.7% among films, against a bar of 2% and 22% for predicting no change", "least_change_taken_as_resolved": "4%"}, "mean coordination number": {"bar": "missed, with an error in a change of 13% (15% among films), against a bar of 10% and 69% for predicting no change", "least_change_taken_as_resolved": "17%"}}, "failed": {"refractive index": "an error in a change of 76%, against a bar of 3.5% and 18% for predicting no change"}}, "atoms_in_the_cell": {"H": 11, "N": 7, "Si": 88}, "density_g_per_cm3": 2.344, "youngs_modulus_gpa": 112.608, "mean_coordination": 3.884, "mean_bond_length_angstrom": 2.288, "formation_energy_ev_per_atom": 0.143, "pressure_gpa": 0.765, "bulk_modulus_gpa": 77.26, "shear_modulus_gpa": 44.789, "failures": [], "structure_from_the_learned_potential": {"cubic_cell_side_angstrom": 12.228, "positions_angstrom": {"H": [[0.128, 9.011, 11.673], [5.076, 2.954, 6.327], [4.034, 8.443, 3.89], [8.642, 1.142, 10.486], [9.623, 8.689, 1.857], [8.583, 10.672, 3.64], [8.631, 10.992, 1.879], [2.079, 10.666, 0.827], [3.639, 8.758, 1.012], [7.524, 11.845, 9.973], [6.693, 10.868, 2.556]], "N": [[7.199, 5.443, 3.62], [7.344, 4.087, 6.19], [4.667, 4.285, 11.626], [2.341, 3.206, 0.774], [5.091, 5.191, 7.465], [5.741, 11.188, 8.324], [0.341, 11.464, 2.531]], "Si": [[6.461, 8.117, 1.772], [12.119, 4.938, 11.041], [11.704, 11.048, 4.036], [1.514, 5.861, 9.688], [5.976, 10.831, 3.857], [10.646, 12.14, 8.216], [3.43, 9.182, 10.415], [6.755, 7.119, 11.87], [6.408, 9.233, 5.489], [7.576, 3.986, 4.495], [9.41, 9.976, 11.538], [3.446, 5.068, 6.856], [8.512, 5.703, 11.144], [5.994, 3.757, 7.174], [12.1, 11.891, 6.275], [0.051, 0.244, 1.073], [6.971, 2.071, 3.395], [2.982, 4.356, 4.595], [9.888, 3.324, 4.034], [6.255, 2.392, 9.107], [9.928, 3.163, 7.879], [10.816, 8.045, 9.245], [8.613, 8.258, 8.532], [3.624, 10.817, 3.408], [9.652, 8.481, 4.971], [1.61, 10.275, 2.196], [4.719, 9.738, 1.38], [2.775, 7.103, 11.323], [0.219, 11.577, 11.002], [1.06, 8.351, 6.333], [4.895, 11.19, 11.66], [9.752, 6.205, 5.451], [8.683, 11.757, 0.61], [3.557, 0.968, 11.338], [1.064, 4.387, 0.809], [10.161, 1.321, 0.856], [5.784, 6.382, 3.238], [2.779, 2.029, 4.757], [3.829, 5.337, 2.564], [2.916, 0.447, 9.208], [8.619, 4.908, 7.062], [11.98, 4.289, 2.723], [7.568, 8.911, 10.526], [9.487, 11.734, 4.185], [1.869, 10.652, 9.519], [0.945, 5.464, 4.306], [3.36, 10.934, 5.903], [1.439, 2.028, 8.379], [1.444, 10.471, 7.177], [5.092, 10.012, 7.213], [7.56, 2.011, 11.042], [0.206, 6.917, 7.982], [8.69, 1.161, 7.996], [4.822, 5.945, 11.063], [4.292, 8.23, 8.439], [6.417, 10.854, 9.902], [5.016, 0.562, 8.243], [4.046, 3.703, 0.923], [5.501, 6.246, 8.791], [7.822, 6.109, 8.872], [0.505, 8.176, 2.194], [11.944, 8.723, 4.38], [8.555, 8.351, 2.848], [9.215, 3.465, 11.952], [6.406, 0.521, 5.008], [2.613, 3.976, 8.819], [8.427, 9.633, 6.583], [3.361, 0.87, 2.779], [11.837, 5.516, 6.178], [11.914, 1.262, 9.728], [8.794, 6.082, 3.245], [4.329, 3.107, 10.356], [8.318, 12.026, 6.186], [6.519, 0.522, 0.296], [5.284, 1.859, 1.818], [3.144, 7.35, 6.566], [9.877, 4.579, 1.884], [4.803, 7.646, 4.915], [4.348, 0.828, 6.035], [2.052, 6.5, 1.351], [10.768, 3.257, 10.137], [11.205, 8.578, 0.322], [10.852, 10.363, 9.777], [2.103, 1.464, 0.879], [0.866, 1.748, 6.117], [10.616, 6.739, 11.24], [11.331, 3.257, 5.981], [9.211, 1.419, 2.956]]}}, "structure_relaxed_by_dft": {"cubic_cell_side_angstrom": 12.228, "positions_angstrom": {"H": [[0.148, 9.037, 11.674], [5.083, 2.951, 6.288], [3.978, 8.404, 3.919], [8.722, 1.07, 10.394], [9.661, 8.763, 1.861], [8.524, 10.724, 3.683], [8.57, 10.971, 1.898], [2.099, 10.652, 0.825], [3.599, 8.737, 1.059], [7.551, 11.757, 10.037], [6.665, 10.841, 2.522]], "N": [[7.229, 5.468, 3.66], [7.355, 4.087, 6.185], [4.653, 4.272, 11.631], [2.338, 3.198, 0.771], [5.109, 5.199, 7.447], [5.801, 11.208, 8.295], [0.301, 11.455, 2.503]], "Si": [[6.483, 8.094, 1.778], [12.123, 4.92, 11.039], [11.673, 11.056, 4.023], [1.538, 5.839, 9.698], [5.947, 10.793, 3.823], [10.646, 12.138, 8.231], [3.418, 9.167, 10.458], [6.76, 7.088, 11.874], [6.383, 9.205, 5.473], [7.592, 3.98, 4.49], [9.39, 9.966, 11.559], [3.453, 5.061, 6.863], [8.521, 5.684, 11.173], [5.997, 3.753, 7.151], [12.072, 11.894, 6.275], [0.046, 0.259, 1.049], [6.962, 2.079, 3.366], [2.993, 4.352, 4.61], [9.893, 3.379, 4.059], [6.265, 2.405, 9.071], [9.947, 3.211, 7.888], [10.818, 8.058, 9.266], [8.615, 8.266, 8.53], [3.554, 10.814, 3.474], [9.64, 8.524, 4.967], [1.593, 10.27, 2.183], [4.714, 9.703, 1.367], [2.775, 7.076, 11.33], [0.211, 11.575, 10.997], [1.055, 8.358, 6.345], [4.871, 11.188, 11.631], [9.756, 6.272, 5.506], [8.634, 11.735, 0.625], [3.543, 0.957, 11.323], [1.058, 4.377, 0.821], [10.126, 1.297, 0.82], [5.797, 6.377, 3.256], [2.787, 2.027, 4.73], [3.837, 5.327, 2.574], [2.943, 0.432, 9.183], [8.611, 4.932, 7.067], [12.002, 4.474, 2.742], [7.557, 8.891, 10.53], [9.47, 11.781, 4.176], [1.869, 10.66, 9.537], [0.991, 5.518, 4.394], [3.348, 10.944, 5.942], [1.458, 2.016, 8.354], [1.407, 10.474, 7.199], [5.093, 10.018, 7.212], [7.636, 1.96, 10.957], [0.206, 6.916, 8.014], [8.722, 1.21, 7.941], [4.822, 5.933, 11.067], [4.319, 8.24, 8.468], [6.399, 10.825, 9.901], [5.031, 0.573, 8.225], [4.043, 3.69, 0.928], [5.511, 6.233, 8.803], [7.828, 6.107, 8.894], [0.506, 8.17, 2.194], [11.95, 8.725, 4.384], [8.595, 8.355, 2.825], [9.213, 3.436, 11.909], [6.366, 0.511, 4.962], [2.634, 3.953, 8.819], [8.384, 9.642, 6.575], [3.347, 0.837, 2.772], [11.826, 5.528, 6.22], [11.944, 1.26, 9.708], [8.845, 6.094, 3.292], [4.358, 3.09, 10.352], [8.258, 12.04, 6.171], [6.529, 0.534, 0.229], [5.273, 1.835, 1.801], [3.129, 7.341, 6.612], [9.906, 4.629, 1.871], [4.784, 7.613, 4.931], [4.341, 0.846, 6.023], [2.051, 6.502, 1.342], [10.783, 3.239, 10.128], [11.224, 8.585, 0.322], [10.824, 10.374, 9.797], [2.101, 1.449, 0.868], [0.873, 1.739, 6.098], [10.625, 6.736, 11.26], [11.351, 3.257, 5.973], [9.226, 1.482, 2.95]]}}, "run_times": ["melt and quenches on learned NEPs in LAMMPS, and an anneal on PET-MAD-S 1.6, 6 runs (106 to 107 atoms): 2,936 to 5,071 s each on 4 vCPUs (AMD EPYC, Intel Xeon).", "r²SCAN+rVV10 relaxation in VASP, 6 runs (106 to 107 atoms): 636 to 1,157 s each on 16 vCPUs (AMD EPYC).", "r²SCAN response to a field in VASP, 2 runs (106 to 107 atoms): 1,621 to 2,206 s each on 16 vCPUs (AMD EPYC).", "r²SCAN+rVV10 force constants in VASP, 2 runs (106 to 107 atoms): 737 to 978 s each on 16 vCPUs (AMD EPYC, Intel Xeon).", "r²SCAN+rVV10 elastic constants in VASP, 6 runs (106 to 107 atoms): 817 to 1,553 s each on 16 vCPUs (AMD EPYC, Intel Xeon).", "HSE06 levels in VASP, 4 runs (106 to 107 atoms): 113 to 170 s each on 16 vCPUs (Intel Xeon).", "r²SCAN optical spectrum in VASP, 4 runs (106 to 107 atoms): 535 to 743 s each on 16 vCPUs (Intel Xeon).", "r²SCAN response to a field in VASP, with no result, 2 runs: 104 to 137 s each on 16 vCPUs (AMD EPYC, Intel Xeon)."]}